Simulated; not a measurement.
{"formula": "ZrIr5Al4", "space_group": "P4/mmm", "property": "plasma frequency and Fermi velocity", "method": {"name": "r²SCAN", "program": "The DFT code and BoltzTraP2 26.3.1", "known_error": "In our tests on 28 metals, its plasma frequencies missed the measured ones by 13% in the median and were mostly too high, most of all in the magnets Fe and FeSn, at 1.7 and 2.6 times the measured."}, "notes": ["BoltzTraP2 interpolated the bands from 2277 irreducible k-points. The sums over the Fermi surface are at 300 K, without spin–orbit coupling. The plasma frequency is Drude's, unscreened. All electrons are taken to have one mean free path λ, which isn't calculated. Correlations that make electrons heavier are left out."], "values": {"plasma_frequency_eV": 5.12, "rms_fermi_velocity_1e5_m_per_s": 8.21, "resistivity_times_mean_free_path_1e-16_ohm_m2": 17.3, "lowest_plasma_frequency_eV": 4.73, "highest_plasma_frequency_eV": 5.3, "resistivity_times_mean_free_path_along_best_axis_1e-16_ohm_m2": 16.1, "resistivity_times_mean_free_path_along_worst_axis_1e-16_ohm_m2": 20.6}, "structure": {"cell": {"a": 2.977, "c": 16.052}, "sites": [["Zr", "1a", 0, 0, 0], ["Ir", "1d", 0.5, 0.5, 0.5], ["Ir", "2h", 0.5, 0.5, 0.123], ["Ir", "2h", 0.5, 0.5, 0.3133], ["Al", "2g", 0, 0, 0.2144], ["Al", "2g", 0, 0, 0.4053]], "relaxed_in": "r²SCAN", "starting_structure": "a calculated one from the Alexandria database"}, "ground_state": {"method": "r²SCAN", "program": "dft", "energy_above_hull_meV_per_atom": 0, "magnetic_order": "none"}, "notes_on_the_results": {"notes": ["The plasma frequency is 5.30 eV in the ab plane and 4.73 along c, with a root mean square of 5.12. On their own k-mesh, these sums have 0.21 states per eV and atom at the Fermi level.", "The resistivity times λ is 16.1 × 10⁻¹⁶ Ω m² in the ab plane and 20.6 along c, with a harmonic mean of 17.3."]}, "run_times": {"this_property": ["r²SCAN single point with band energies (10 atoms, 507 k-points, bands at 63 k-points): 14 s on 4 vCPUs (AMD EPYC).", "r²SCAN single point with band energies, 9 runs (10 atoms, 507 k-points): from 9 s (bands at 156 k-points) to 24 s (bands at 1,139 k-points) on 16 vCPUs (AMD EPYC), summing to 2.3 min.", "BoltzTraP2, band interpolation and Boltzmann transport, 5 runs (10 atoms): from 16 s (12 bands, 366 irreducible k-points) to 52 s (12 bands, 2,277 irreducible k-points) on 4 vCPUs (AMD EPYC), summing to 2.3 min.", "Together these used 47 vCPU-minutes."]}}